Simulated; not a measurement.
{"formula": "Ba2SrO3", "space_group": "Immm", "property": "point defect", "of": {"defect": "Ba on Sr's site"}, "method": {"name": "r²SCAN supercell at one k-point, searched from several starting structures in PBEsol, relaxed in VASP, given its energies by single points in our DFT code, corrected for its size, and set against HSE06's band edges", "program": "VASP 6.6.1 for the supercells' structures, with our DFT code for their energies, our DFT code for the band edges and the permittivity, and pydefect 0.10.1 for the correction", "known_error": "This sort of defect wasn't checked systematically, but donors' levels deeper than 0.1 eV were 0.4 eV from measured ones on average, and anion vacancies' 0.6 eV, and localised holes were up to 0.8 eV too deep; formation energies were 0.5 eV off for Schottky and Frenkel pairs, nearly all in halides, and a like calculation of neutral oxygen vacancies was 0.8 eV off. All those tests but the oxygen vacancies' had VASP's energies for the supercells, and not our DFT code's. The cells weren't relaxed again in our DFT code, which would usually change the energies only slightly."}, "notes": ["Charges from +2 to −2 were calculated, in a supercell of 54 atoms whose images lie 11.4 Å apart. There, at one mean-value k-point, away from Γ, VASP relaxed 17 defect structures with PBEsol, and then, with r²SCAN, the best at each charge that the defect held. A relaxation stops, often at its first step in the second functional, once it is predicted to gain under 4 meV more in the first or 8 meV in the second, and that gain is counted. One that runs out of steps may have up to 50 meV left. The size correction (after Kumagai and Oba) uses a static permittivity of 35 to 44 by axis.", "The remaining notes are on the crystal's structure and ground state.", "The gap in r²SCAN is typically 20 to 30% too narrow, by our tests."], "caution": "Some of these results are doubtful; see the notes after them.", "values": {"host_band_gap_eV": 3.54, "stable_charges": [1, 0], "transition_levels": [{"charges": "+1/0", "above_valence_band_eV": 0.07, "below_conduction_band_eV": 3.47}], "formation_energy_with_fermi_level_at_valence_band_top_eV": {"+2": null, "+1": -0.13, "0": -0.06, "-1": 3.93}, "formation_energy_with_fermi_level_in_mid_gap_eV": -0.06, "growth_for_these_energies": {"favours_the_defect": "most", "chemical_potentials_from_elements_at_0_K_eV": {"Ba": 0.0, "Sr": -0.43}, "in_equilibrium_with": ["the phases into which the crystal would decompose, in its place", "solid BaO from the Materials Project", "solid SrO from the Materials Project"]}, "unpaired_electrons": {"+1": 1, "0": 0}}, "structure": {"cell": {"a": 3.813, "b": 5.417, "c": 11.556}, "sites": [["Ba", "4i", 0, 0, 0.3346], ["Sr", "2a", 0, 0, 0], ["O", "2d", 0.5, 0, 0.5], ["O", "4j", 0.5, 0, 0.154]], "relaxed_in": "r²SCAN", "starting_structure": "a calculated one from the Alexandria database"}, "ground_state": {"method": "r²SCAN", "program": "our DFT code", "energy_above_hull_meV_per_atom": 21, "magnetic_order": "none"}, "notes_on_the_results": {"notes": ["Aligned by the mean electrostatic potential, HSE06's valence-band top lies 0.74 eV below r²SCAN's, and its conduction-band bottom 0.31 eV above r²SCAN's, whose gap is 2.50 eV with the supercell's settings. Unless it is said below, a deep level stays put while those edges move, so its depth changes by that edge's shift.", "The formation energies and levels are from single points in our DFT code with r²SCAN, at the same k-point, on the structures that VASP relaxed: the perfect cell's and the defect's at charges of +2, 0, −1 and −2, and also as the trapped hole distorts it. The elements' energies are our DFT code's too, as the chemical potentials are. The structures, the spins and the orbitals that decide which states count are VASP's. So are r²SCAN's own gap and band edges above.", "At the level (+1/0) the hole is localised on a single O (one with 5 Ba and 1 Sr neighbours), though it is at the point of spreading. Its energy is taken from the orbital that it empties, in the distorted cell with that orbital filled, since r²SCAN would spread it out, and moves with the valence-band top from r²SCAN to HSE06. No negative state was found to be stable in the gap (though the crossing (0/−1) lies only 0.45 eV inside the conduction band).", "At a charge of 0, it has 6 O at 2.71 to 2.81 Å, where Sr had 6 O at 2.61 to 2.71 Å. At a charge of +1 the defect has the localised hole. 77% of its orbital is on one O. The O's bond to Sr, of 2.61 Å, lengthens by 0.09 Å, and its 5 bonds to Ba, of 2.72 to 2.80 Å, lengthen by between 0.10 and 0.17 Å.", "At a charge of +2 it or the atoms near it can rearrange, but the best such structure that was found didn't come out stable: it has 6 O at 2.54 to 2.83 Å, where Sr had 6 O at 2.61 to 2.71 Å, and lies 0.5 Å off the site, and 2 O atoms have moved 1.0 Å off their sites, and two O have formed a bond of 1.53 Å.", "These energies put the crystal 21 meV per atom above its competing phases of other formulas, which is within the functional's error, so it is taken as level with them, which narrows the chemical potentials' range or fixes them.", "These further numbers aren't settled. The distortion that traps the hole costs 1.00 eV, so that its light would peak at 2.47 eV.", "With the Fermi level at the valence-band top, the formation energy is 8.05 eV at a charge of −2. By these runs that charge is never stable, and in a larger cell the defect may not keep it.", "O₂ is taken as no richer than at 1000 K and 1 bar, and all else is at 0 K. With the Fermi level near enough to the valence-band top its energy is below zero, so it would form until it had pushed the Fermi level back. When neutral it costs about nothing, so it mixes freely with the host.", "At a charge of −1, where it isn't stable, the last carriers may be the band's own, which only so small a cell holds near the defect. The level (+1/0) lies so near the valence-band top that the charge +1 may not be stable. An electron that might trap itself beside it wasn't sought. Only the nearest neighbours are listed, so longer bonds may be left out. HSE06 often makes so wide a gap too narrow, by a few tenths of an eV or, in the widest, by over 2 eV, so levels may lie further from one edge or both than is given, and one just inside the true gap may be missed. The edges' error also passes into the formation energies of charged states, and of those with a shallow or localised carrier.", "Another form of this crystal is 2 meV per atom lower, so this one may be unstable to a distortion that this supercell can't hold.", "With two or more holes, this defect may have a lower structure than the search found, since the atoms around it can then bond or move in more ways than were tried. So the values that this is likeliest to change aren't given, and the others are for the structures that were found."]}, "run_times": {"this_property": ["Our DFT code, r²SCAN single point, 7 runs: from 7 s (6 atoms, 72 k-points) to 26 s (54 atoms, 1 k-point, spin-polarised, charged cell) on 4 vCPUs, summing to 1.8 min.", "Our DFT code, HSE06 single point (6 atoms, 72 k-points): 13 s on 16 vCPUs (AMD EPYC).", "Our DFT code, r²SCAN single point with band energies, 2 runs (6 atoms, 144 k-points): 5 s (bands at 19 k-points) and 7 s (bands at 4 k-points) on 4 vCPUs.", "Our DFT code, r²SCAN DFPT Γ-point phonons, permittivity and Born charges with their ground state (6 atoms, 128 k-points, further k-points of its own for the field's response): 13 s on 16 vCPUs (AMD EPYC).", "pydefect, finite-size charge corrections, 20 runs: 2 s each on 4 vCPUs, summing to 40 s.", "Its runs, timed or not, include those on the perfect crystal, and any on an element, but not those behind its hull of competing phases."]}}